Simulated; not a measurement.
{"formula": "Gd2ZnTiO6", "space_group": "P2_1/c", "property": "orbital make-up of the electronic states", "method": {"name": "r²SCAN, with Löwdin's projections of the states", "program": "our DFT code", "known_error": "In our tests on 61 crystals, our DFT code and VASP agreed within 0.05 eV on a centre and 1 point on a share nine times in ten, but another choice of orbitals often changes a share by 10 to 60% of itself, and typically moves a centre by 0.1 eV, or by 0.3 for an early metal's d and 0.7 for a metal's p."}, "notes": ["Our DFT code projects the states on free atoms' orbitals, made orthogonal by Löwdin's method, and our own script averages over energy, so counts and shares are approximate.", "A shell's centre is the mean energy of the middle 80% of its filled states, over all its element's atoms, and its marks are the means around their 10% and 90% points. Its count includes its share of the bonds, so a formally empty shell has one too.", "What a shell has below the lowest energy that is counted, as in the 2s bands of N, O and F, is left out, so its count can be short.", "In our tests against measurement (in arXiv:1505.05245 and arXiv:2007.11150), r²SCAN put the d states of Zn and Cd 1.6 to 3.2 eV too high.", "r²SCAN puts Gd's filled 4f states about 3 eV too high, and its empty ones too low.", "Energies are from the valence-band top, and states are counted down to −12 eV, or −17 for Zn 3d. A shell may have gaps between its marks, so its centre is a mean and needn't be a level. Weight in a distant band can pull a mark far out, and the centre too.", "The shares of the highest filled and the lowest empty state are means over any states that are degenerate with them. Those within 0.3 eV can differ, since a flatter band nearby can outweigh that state.", "The rest of the states lies in shells that aren't named, such as most elements' outer s, or in no orbital, as between the atoms. Most metals' empty p shells aren't projected on, so their neighbours' counts and shares take in part of that weight.", "The d shell of Gd is wide enough to take in part of the neighbours' states, so its weight in the filled states can be too high.", "These states are calculated without spin–orbit coupling, which would split Gd 4f.", "The remaining notes are on the crystal's structure and ground state.", "In a wide-gap oxide of Ti, V, Nb, Ta, Mo or W, the gap in r²SCAN is typically 0 to 15% below the measured edge of absorption, by our tests.", "r²SCAN can choose the wrong magnetic order, or give one to a crystal that really has none."], "values": {"filled_shells": {"Gd 5d": {"electrons_per_atom": 1.2, "centre_eV": -2.79, "lower_mark_eV": -4.7, "upper_mark_eV": -1.0}, "Gd 4f": {"electrons_per_atom": 7.1, "centre_eV": -2.44, "lower_mark_eV": -2.8, "upper_mark_eV": -1.8}, "Zn 3d": {"electrons_per_atom": 9.9, "centre_eV": -4.23, "lower_mark_eV": -5.0, "upper_mark_eV": -1.8}, "Ti 3d": {"electrons_per_atom": 2.0, "centre_eV": -3.06, "lower_mark_eV": -4.7, "upper_mark_eV": -1.3}, "O 2p": {"electrons_per_atom": 5.0, "centre_eV": -2.14, "lower_mark_eV": -4.4, "upper_mark_eV": -0.5}}, "shares_within_0.3_eV_of_the_valence_band_top_percent": {"O 2p": 81, "Zn 3d": 12, "Gd 5d": 2, "Gd 4f": 2, "Ti 3d": 1, "the rest": 3}, "shares_within_0.3_eV_of_the_conduction_band_bottom_percent": {"Ti 3d": 73, "O 2p": 13, "Gd 4f": 6, "Gd 5d": 5, "the rest": 4}, "shares_of_the_highest_filled_state_percent": {"O 2p": 81, "Zn 3d": 15, "Gd 5d": 2, "Gd 4f": 1, "the rest": 2}, "shares_of_the_lowest_empty_state_percent": {"Ti 3d": 71, "Gd 5d": 13, "O 2p": 11, "Gd 4f": 2, "the rest": 3}}, "structure": {"cell": {"a": 5.356, "b": 5.66, "c": 9.328, "beta": 124.57}, "sites": [["Gd", "4e", 0.2311, 0.0666, 0.7484], ["Zn", "2a", 0, 0, 0], ["Ti", "2d", 0.5, 0, 0.5], ["O", "4e", 0.1508, 0.1862, 0.4472], ["O", "4e", 0.2581, 0.7074, 0.4414], ["O", "4e", 0.3662, 0.0382, 0.2576]], "relaxed_in": "r²SCAN", "starting_structure": "a calculated one from the Materials Project"}, "ground_state": {"method": "r²SCAN", "program": "our DFT code", "energy_above_hull_meV_per_atom": 18, "magnetic_order": "antiferromagnetic"}, "run_times": {"this_property": ["Our DFT code, r²SCAN single point with density of states (20 atoms, 100 k-points, 880-point k-mesh for the density of states, spin-polarised): 3.7 min on 16 vCPUs (AMD EPYC)."]}}